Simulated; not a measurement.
{"formula": "FeAu", "space_group": "P4/mmm", "property": "plasma frequency and Fermi velocity", "method": {"name": "r²SCAN", "program": "The DFT code and BoltzTraP2 26.3.1", "known_error": "In our tests on 28 metals, its plasma frequencies missed the measured ones by 13% in the median and were mostly too high, most of all in the magnets Fe and FeSn, at 1.7 and 2.6 times the measured."}, "notes": ["BoltzTraP2 interpolated the bands from 581 irreducible k-points. The sums over the Fermi surface are at 300 K, without spin–orbit coupling. The plasma frequency is Drude's, unscreened. All electrons are taken to have one mean free path λ, which isn't calculated. Correlations that make electrons heavier are left out.", "These are the figures of the magnetic order that is given, and can change much with that order.", "The remaining notes are on the crystal's structure and ground state.", "r²SCAN puts the magnetic metals Cr, Fe and Co too low in energy beside many of their compounds, so one that has been made can seem unstable, most of all where that element is among its competing phases.", "r²SCAN can give a metal moments that are too large, or that the real one lacks, and can choose the wrong order."], "structure": {"cell": {"a": 2.78, "c": 3.899}, "sites": [["Fe", "1a", 0, 0, 0], ["Au", "1d", 0.5, 0.5, 0.5]], "relaxed_in": "r²SCAN", "starting_structure": "a calculated one from the Materials Cloud three-dimensional crystals database, as copied in the data set Massive Atomic Diversity"}, "values": {"plasma_frequency_eV": 7.29, "rms_fermi_velocity_1e5_m_per_s": 7.7, "resistivity_times_mean_free_path_1e-16_ohm_m2": 8.81, "lowest_plasma_frequency_eV": 6.9, "highest_plasma_frequency_eV": 7.47, "resistivity_times_mean_free_path_along_best_axis_1e-16_ohm_m2": 8.2, "resistivity_times_mean_free_path_along_worst_axis_1e-16_ohm_m2": 10.4, "spin_polarisation_of_current_percent": 55}, "ground_state": {"method": "r²SCAN", "program": "dft", "energy_above_hull_meV_per_atom": 111, "magnetic_order": "ferromagnetic"}, "notes_on_the_results": {"notes": ["The plasma frequency is 7.47 eV in the ab plane and 6.90 along c, with a root mean square of 7.29.", "The resistivity times λ is 8.20 × 10⁻¹⁶ Ω m² in the ab plane and 10.4 along c, with a harmonic mean of 8.81.", "The mean plasma frequency is 6.41 eV for the majority spin and 3.46 eV for the minority spin, which add in squares. In these sums the two spins have 0.13 and 0.39 states per eV and atom, with root-mean-square velocities of 13.5 and 4.23 × 10⁵ m/s. With one relaxation time, the current's spin polarisation is 55%, in favour of the majority spin."]}, "run_times": {"this_property": ["r²SCAN single point with band energies, 3 runs (2 atoms, 6,936 k-points, spin-polarised): from 17 s (bands at 224 k-points) to 23 s (bands at 581 k-points) on 4 vCPUs (AMD EPYC), summing to 62 s.", "BoltzTraP2, band interpolation and Boltzmann transport, 2 runs (2 atoms, 6 bands): 21 s (224 irreducible k-points) and 21 s (581 irreducible k-points) on 4 vCPUs (AMD EPYC).", "Together these used 6.9 vCPU-minutes."]}}